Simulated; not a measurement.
{"formula": "MnPdSi", "space_group": "P-62m", "property": "surface energy and work function", "of": {"face": "(0 0 0 1)", "terminations": ["Pd3Si2, with Mn3Si at 1.82 Å beneath it as cut", "Mn3Si, with Pd3Si2 at 1.82 Å beneath it as cut"]}, "method": {"name": "r²SCAN on a slab", "program": "dft", "known_error": "In our r²SCAN tests on four faces of Fe and Ni, work functions were 0.25 to 1.0 eV too low, and Fe's mean surface energy matched measurement; other magnets' are untested."}, "notes": ["The slab was started in the crystal's magnetic order, and no other was tried at the face.", "The surface stress is rough: in our test on one face of a metal, it went from 0.8 to 1.9 N/m with the mesh and the thickness.", "The moments are sizes, for each element's outermost atoms, however deep those lie. Each is within a sphere whose radius is about 0.4 of its atom's shortest bond, so a change in that bond at the face changes the value by that alone.", "The cut breaks 25.4 Mn–Pd (2.80 to 2.93 Å), 16.9 Mn–Si (2.65 Å) and 8.5 Pd–Si (2.44 Å) bonds per nm², for the two new faces together.", "The slab's two sides differ, so its energy and stress are their means, and any pair of numbers is in the order of the terminations.", "The slab is bare and stoichiometric. A learned potential (PET-OMat) chose its cut and starting positions, from which r²SCAN relaxed it, with its middle held. A reconstruction may have been missed, and no other thickness was tried.", "The remaining notes are on the crystal's structure and ground state.", "r²SCAN can give a metal moments that are too large, or that the real one lacks, and can choose the wrong order.", "r²SCAN's large moments on Mn made several metals' volumes over 5% too large in our tests."], "caution": "The crystal's structure or ground state is in some doubt; see the notes after the results.", "values": {"mean_surface_energy_J_per_m2": 1.74, "work_function_eV": [4.82, 4.01], "mean_tensile_surface_stress_averaged_over_directions_N_per_m": 0.3, "outer_atoms_move_out_from_slab_middle_A": [{"Pd": -0.09, "Si": -0.06}, {"Mn": -0.17, "Si": 0.23}], "moment_within_spheres_of_topmost_atoms_μB": [{"Mn": 3.66}, {"Mn": 4.02}], "their_moment_within_spheres_in_the_crystal_μB": [{"Mn": 3.71}, {"Mn": 3.71}]}, "structure": {"cell": {"a": 6.395, "c": 3.632}, "sites": [["Mn", "3f", 0.4115, 0, 0], ["Pd", "3g", 0.7419, 0, 0.5], ["Si", "1a", 0, 0, 0], ["Si", "2d", "1/3", "2/3", 0.5]], "relaxed_in": "r²SCAN", "starting_structure": "a calculated one from the Alexandria database", "slab": {"atoms": 36, "thickness_A": 14.5, "surface_cell": {"a": 6.39, "b": 6.39, "gamma": 120.0}}}, "ground_state": {"method": "r²SCAN", "program": "dft", "energy_above_hull_meV_per_atom": 1, "magnetic_order": "antiferromagnetic"}, "notes_on_the_results": {"notes": ["The remaining notes are on the crystal's structure and ground state.", "In its magnetic order, a distortion shifts atoms by up to 0.01 Å, which is averaged out in the structure that is given."]}, "run_times": {"this_property": ["The learned potential PET-OMat, first guess at the structure, which DFT may not use (36 atoms): 14 s on 4 vCPUs (Intel Xeon).", "The learned potential PET-OMat, screening and relaxations of candidate slabs, 4 runs: from 67 s (at most 96 atoms, 1 face) to 3.0 min (at most 113 atoms, 1 face) on 16 vCPUs, summing to 7.1 min.", "r²SCAN relaxation in a fixed cell, 5 runs (spin-polarised, cell with vacuum): from 1.7 min (36 atoms, 36 k-points, 6 steps) to 20 min (108 atoms, 12 k-points, 5 steps) on 16 vCPUs, summing to 45 min.", "r²SCAN single point, 8 runs (spin-polarised): from 36 s (36 atoms, 81 k-points, cell with vacuum) to 15 min (108 atoms, 27 k-points, cell with vacuum) on 16 vCPUs, summing to 55 min.", "Together these used 29 vCPU-hours.", "These runs were for 5 cuts of its faces together."]}}